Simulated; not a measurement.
{"formula": "Y12Co5In", "space_group": "Immm", "property": "magnetic ground state among collinear orders", "method": {"name": "r²SCAN", "program": "dft", "known_error": "On metals of V to Ni other than oxides and halides in our tests, it told rightly whether a magnet has a net moment or is an antiferromagnet in 82 of 96, made strong magnets' net moments 14% too large on average, and gave moments to 13 of 22 that have no magnetic order. Its competing phases and elements may have used any of our builds. Put on one zero, their energies agreed within 0.13 meV per atom in nine of ten, but about one magnetic run in fifty ended in another state."}, "notes": ["The moments are spins alone, and a site's is that within a sphere whose radius is about 0.4 of its atom's shortest bond.", "A label such as Y1 counts that element's sites, in the structure's order.", "Plain r²SCAN's moments in the antiferromagnetic metals that we tested were about right where the measured ones are large, but 1 to 2 μB too high where those are about 2 μB or less. Plain r²SCAN also gives moments, small or large, to many metals that have no magnetic order."], "caution": "Some of these results are doubtful; see the notes after them.", "values": {"magnetic_order": "antiferromagnetic", "kind_of_order_is_decided_in_this_method": true, "net_moment_μB_per_formula_unit": 0.0, "site_moments_μB": {"Y1": [0.08, -0.08], "Y2": [0.17, -0.17], "Y3": [0.04, -0.04], "Co1": [1.52, -1.52], "Co2": [1.07, -1.07], "Co3": [1.14, -1.14]}, "list_of_orders": [{"order": "the ground state's order (spins opposed in none of the Co3–Co3 pairs at 2.17 Å, none of the Co1–Co2 pairs at 3.66 Å, none of the Co2–Co3 pairs at 4.03 Å and all of the Co1–Co3 pairs at 4.86 Å)", "energy_meV_per_magnetic_atom": -14.2}, {"order": "spins opposed in none of the Co3–Co3 pairs at 2.17 Å, none of the Co1–Co2 pairs at 3.66 Å, all of the Co2–Co3 pairs at 4.03 Å and all of the Co1–Co3 pairs at 4.86 Å", "energy_meV_per_magnetic_atom": -4.7}, {"order": "parallel spins on Co1, Co2 and Co3", "energy_meV_per_magnetic_atom": 0}, {"order": "spins opposed in all of the Co3–Co3 pairs at 2.17 Å, none of the Co1–Co2 pairs at 3.66 Å, all of the Co2–Co3 pairs at 4.03 Å and half of the Co1–Co3 pairs at 4.86 Å (0.2 to 1.5 μB on Co)", "energy_meV_per_magnetic_atom": 6.3}]}, "structure": {"cell": {"a": 9.538, "b": 9.46, "c": 9.941}, "sites": [["Y", "8l", 0, 0.3012, 0.316], ["Y", "8m", 0.1956, 0, 0.2144], ["Y", "8n", 0.1831, 0.2878, 0], ["Co", "2a", 0, 0, 0], ["Co", "4e", 0.3826, 0, 0], ["Co", "4j", 0.5, 0, 0.3916], ["In", "2c", 0.5, 0.5, 0]], "relaxed_in": "r²SCAN", "starting_structure": "a calculated one from the Alexandria database"}, "ground_state": {"method": "r²SCAN", "program": "dft", "energy_above_hull_meV_per_atom": 0}, "notes_on_the_results": {"notes": ["By their coarse meshes of k-points, the list's energies can be several meV off.", "Spins are parallel out to 4.05 Å, and opposed in all of the Co1–Co3 pairs at 4.85 Å and in none of the Co1–Co2 pairs at 5.89 Å. The spins form alternating (010) layers, 4.7 Å apart.", "This is the lowest state found from 23 collinear starts. The list's distances and energies, per Co, are from rougher runs with fewer k-points, on the structure relaxed from parallel spins. With the two compared states relaxed and with the full k-points, this state lies 15.8 meV per Co below the state whose large Co spins are parallel. The list leaves out further states, from +8.5 up."]}}